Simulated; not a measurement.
{"formula": "MgHg2S3", "space_group": "Imm2", "property": "point defect", "of": {"defect": "Li on Mg's site"}, "method": {"name": "r²SCAN+rVV10 supercell at one k-point, searched from several starting structures in PBEsol, corrected for its size, and set against HSE06's band edges", "program": "VASP 6.6.1, with our DFT code for the band edges and the permittivity, and pydefect 0.10.1 for the correction", "known_error": "Twenty-four acceptors' levels were 0.26 eV from measured ones on average, and mostly too deep; formation energies were 0.5 eV off for Schottky and Frenkel pairs, nearly all in halides, and a like calculation of neutral oxygen vacancies was 0.8 eV off."}, "notes": ["Charges from +1 to −1 were calculated, in a supercell of 48 atoms whose images lie 10.1 Å apart. There, at one mean-value k-point, away from Γ, VASP relaxed ten defect structures with PBEsol, and then, with r²SCAN+rVV10, the best at each charge that the defect held. A relaxation stops, often at its first step in the second functional, once it is predicted to gain under 4 meV more in the first or 8 meV in the second, and that gain is counted. One that runs out of steps may have up to 50 meV left. The size correction (after Kumagai and Oba) uses a static permittivity of 13.0 to 15.6 by axis.", "This Li has no valence electron left to give once the defect's charge is −1, so at +1 the further holes are on the host's atoms. Only the nearest neighbours are listed, so longer bonds may be left out.", "The remaining notes are on the crystal's structure and ground state.", "Without spin–orbit coupling, a narrow gap in r²SCAN+rVV10 of a compound of Sb, Te, Hg or Tl can be too wide as well as too narrow."], "caution": "Some of these results are doubtful; see the notes after them.", "values": {"host_band_gap_eV": 1.54, "stable_charges": [1, -1], "transition_levels": [{"charges": "+1/-1", "above_valence_band_eV": 0.33, "below_conduction_band_eV": 1.21}], "formation_energy_with_fermi_level_at_valence_band_top_eV": {"+1": 0.41, "-1": 1.07}, "formation_energy_with_fermi_level_in_mid_gap_eV": 0.3, "growth_for_these_energies": {"favours_the_defect": "most", "chemical_potentials_from_elements_at_0_K_eV": {"Li": -2.26, "Mg": -3.38}, "in_equilibrium_with": ["the phases into which the crystal would decompose, in its place", "solid MgS from the Materials Project", "solid Li₂S from the Materials Project", "solid MgS₂ (structure by analogy)"]}}, "structure": {"cell": {"a": 4.125, "b": 12.313, "c": 5.781}, "sites": [["Mg", "2a", 0, 0, 0], ["Hg", "4d", 0, 0.3348, 0.0057], ["S", "2b", 0, 0.5, 0.2739], ["S", "4d", 0, 0.161, 0.2455]], "relaxed_in": "r²SCAN+rVV10", "starting_structure": "a calculated one from the Alexandria database"}, "ground_state": {"method": "r²SCAN+rVV10", "program": "our DFT code", "energy_above_hull_meV_per_atom": 54, "magnetic_order": "none"}, "notes_on_the_results": {"notes": ["Aligned by the mean electrostatic potential, HSE06's valence-band top lies 0.36 eV below r²SCAN+rVV10's, and its conduction-band bottom 0.25 eV above r²SCAN+rVV10's, whose gap is 0.93 eV with the supercell's settings. These values leave out spin–orbit coupling, which narrows the ground state's gap by 0.02 eV. Unless it is said below, a deep level stays put while those edges move, so its depth changes by that edge's shift.", "The level (+1/−1) takes more than one electron at once (negative U), and there the charge 0 lies 0.30 eV higher by a hydrogen-like estimate.", "At a charge of −1, it has 4 S at 2.39 Å, where Mg had 4 S at 2.44 Å. At a charge of +1, it has 4 S at 2.29 to 2.42 Å, where Mg had 4 S at 2.44 Å, and lies 0.4 Å off the site, and 2 S atoms have moved 0.9 to 1.0 Å off their sites, and two S have formed a bond of 2.10 Å.", "These energies put the crystal 54 meV per atom above its competing phases of other formulas, so it is taken as level with them, which narrows the chemical potentials' range or fixes them.", "With the Fermi level less than 0.47 eV below the conduction-band bottom its energy is below zero, so it would form until it had pushed the Fermi level back. No growth is in equilibrium with so unstable a crystal. Its own atoms' chemical potentials are on average 0.05 eV higher than those that are used, and one element's may be many times that, which would shift the formation energies, but not the levels.", "Another form of this crystal is 1 meV per atom lower, so this one may be unstable to a distortion that this supercell can't hold."]}, "run_times": {"this_property": ["Our DFT code, r²SCAN single point, 2 runs (6 atoms): 4 s (64 k-points) and 12 s (243 k-points) on 4 vCPUs (Intel Xeon 6975P-C).", "Our DFT code, r²SCAN single point with band energies (6 atoms, 144 k-points, bands at 162 k-points): 7 s on 16 vCPUs (AMD EPYC).", "Our DFT code, r²SCAN single point with band energies (6 atoms, 144 k-points, bands at 4 k-points): 7 s on 4 vCPUs (Intel Xeon Platinum 8488C).", "Our DFT code, HSE06 single point (6 atoms, 135 k-points): 48 s on 16 vCPUs (AMD EPYC).", "Our DFT code, r²SCAN single point with band energies (6 atoms, 135 k-points, bands at 4 k-points): 10 s on 4 vCPUs (AMD EPYC).", "Our DFT code, r²SCAN DFPT Γ-point phonons, permittivity and Born charges with their ground state (6 atoms, 144 k-points, 972-point k-mesh for the density and further k-points of its own for the field's response): 58 s on 16 vCPUs (AMD EPYC).", "pydefect, finite-size charge corrections, 12 runs: 2 to 3 s each on 4 vCPUs (AMD EPYC), summing to 33 s.", "Its runs, timed or not, include those on the perfect crystal, and any on an element, but not those behind its hull of competing phases."]}}